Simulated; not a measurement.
{"formula": "CaAl4Si2O10(OH)2", "space_group": "Cc", "property": "spin–orbit splittings at the band edges", "method": {"name": "r²SCAN with spin–orbit coupling", "program": "dft", "known_error": "In our tests on 11 semiconductors with no atom heavier than tellurium, r²SCAN's split-off energies were typically 5% under the measured ones (in Carrier and Wei, arXiv:cond-mat/0403409), while its gaps are usually too narrow, and its spin splittings have had only one test against measurement (Sakano et al., arXiv:1205.3005)."}, "notes": ["The bands, and so the gap, were made self-consistent with spin–orbit coupling, with no atom moved.", "Coordinates of k are in the reciprocal axes of the conventional cell.", "The remaining notes are on the crystal's structure and ground state.", "The gap in r²SCAN is typically 20 to 30% too narrow, by our tests."], "values": {"r²SCAN_gap_without_the_coupling_eV": 5.5, "r²SCAN_gap_with_the_coupling_eV": 5.5, "valence_top_at": "zone-boundary point k = (0.5, 0.5, 0)", "conduction_bottom_at": "Γ", "valence_spin_splitting_meV": 0, "valence_spin_splitting_coefficient_α_eV_Å": "under 0.05", "conduction_spin_splitting_meV": 0, "conduction_spin_splitting_coefficient_α_eV_Å": "under 0.05"}, "structure": {"cell": {"a": 5.101, "b": 8.834, "c": 19.166, "beta": 95.6}, "sites": [["Ca", "4a", -0.0005, 0.0948, 0.0001], ["Al", "4a", 0.0359, 0.429, 0.1081], ["Al", "4a", 0.2504, 0.0828, 0.7502], ["Al", "4a", 0.2488, 0.4157, 0.75], ["Al", "4a", 0.4519, 0.2579, 0.8921], ["H", "4a", 0.1362, 0.1602, 0.1913], ["H", "4a", 0.3612, 0.3422, 0.3091], ["Si", "4a", 0.0452, 0.2415, 0.6049], ["Si", "4a", 0.4641, 0.0725, 0.3953], ["O", "4a", 0.038, 0.4463, 0.1976], ["O", "4a", 0.0453, 0.0668, 0.1982], ["O", "4a", 0.105, 0.245, 0.6897], ["O", "4a", 0.1371, 0.4008, 0.5714], ["O", "4a", 0.2106, 0.107, 0.5704], ["O", "4a", 0.2311, 0.2797, 0.0807], ["O", "4a", 0.2662, 0.3988, 0.9301], ["O", "4a", 0.2883, 0.2144, 0.4195], ["O", "4a", 0.3608, 0.0839, 0.9285], ["O", "4a", 0.3792, 0.2512, 0.8026], ["O", "4a", 0.4518, 0.4356, 0.3021], ["O", "4a", 0.4551, 0.0602, 0.3106]], "relaxed_in": "r²SCAN", "starting_structure": "a calculated one from the Materials Project"}, "ground_state": {"method": "r²SCAN", "program": "dft", "energy_above_hull_meV_per_atom": 0, "magnetic_order": "none"}, "notes_on_the_results": {"notes": ["Without the coupling, neither edge is a threefold level that lies clear of the other bands, so no split-off energy is given.", "Spins at the valence edge: the band's two branches lie within 1 meV of each other. Near the zone-boundary point k = (0.5, 0.5, 0) they have no splitting that is linear in k, or one with a coefficient under 0.05 eV Å. The fit gives about 0.008, which is too small to be resolved here.", "Spins at the conduction edge: the band's two branches lie within 1 meV of each other. Near Γ they have no splitting that is linear in k, or one with a coefficient under 0.05 eV Å."]}, "run_times": {"this_property": ["r²SCAN+SOC single point with band energies (42 atoms, 24 k-points, with a search for the band edges over many further k-points): 2.4 min on 16 vCPUs (AMD EPYC)."]}}